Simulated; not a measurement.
{"formula": "LaVNiP2", "space_group": "I-4m2", "property": "magnetic moments under pressure", "method": {"name": "r²SCAN, from cells of slightly less and more volume with the shape and atoms relaxed, at 0 K", "program": "dft", "known_error": "In our tests of r²SCAN on three strongly magnetic metals, the net moment's fall with pressure was within 12% of the measured one in two of them, but three times too small in YFe₂, and in 29 crystals whose d ln m/d ln V was 1 or more, another meta-GGA found no magnetic order in half, and typically differed by a factor of two in the rest."}, "notes": ["The remaining notes are on the crystal's structure and ground state.", "r²SCAN can give a metal moments that are too large, or that the real one lacks, and can choose the wrong order."], "structure": {"cell": {"a": 3.852, "c": 11.727}, "sites": [["La", "2a", 0, 0, 0], ["V", "2c", 0, 0.5, 0.25], ["Ni", "2d", 0, 0.5, 0.75], ["P", "4e", 0, 0, 0.3592]], "relaxed_in": "r²SCAN", "starting_structure": "a calculated one from the Alexandria database"}, "values": {"log_moment_slope_with_log_volume": 0.72, "hydrostatic_bulk_modulus_GPa": 105}, "ground_state": {"method": "r²SCAN", "program": "dft", "energy_above_hull_meV_per_atom": 103, "magnetic_order": "ferromagnetic"}, "notes_on_the_results": {"notes": ["With 2% less and more volume (steps of 0.02 in ln V), and the shape and atoms relaxed, in the same magnetic order, the pressure changes by +2.19 and −2.00 GPa, which is a bulk modulus of 105 GPa. Each 1% of volume changes a by 0.24% and c by 0.52%.", "The integral of the spin density's size, which is 0.50 μB per atom, changes by −1.39% when squeezed and by +1.50% when stretched, so d ln m/d ln V is 0.72. The net moment changes by −0.002 and +0.003 μB per formula unit."]}, "run_times": {"this_property": ["r²SCAN relaxation in a fixed cell, 5 runs (5 atoms, 972 k-points, spin-polarised): from 9 s (1 step) to 26 s (3 steps) on 16 vCPUs (Intel Xeon), summing to 86 s."]}}